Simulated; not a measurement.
{"formula": "YBiSe3", "space_group": "P2_1/m", "property": "point defect", "of": {"defect": "Y on Bi's site"}, "method": {"name": "HSE06 supercell at one k-point, with the atoms held where r²SCAN+rVV10 left them after a search in PBEsol, and corrected for its size", "program": "VASP 6.6.1, with our DFT code for the band gap and the permittivities, and pydefect 0.10.1 for the correction"}, "notes": ["Charges from +2 to −2 were calculated, in a supercell of 50 atoms whose images lie 10.9 Å apart. There, at one mean-value k-point, away from Γ, VASP relaxed 17 defect structures with PBEsol, and then, with r²SCAN+rVV10, the best at each charge that the defect held. A relaxation stops, often at its first step in the second functional, once it is predicted to gain under 4 meV more in the first or 8 meV in the second, and that gain is counted. One that runs out of steps may have up to 50 meV left. The size correction (after Kumagai and Oba) uses a static permittivity of 12 to 38 by axis.", "An electron that might trap itself beside it wasn't sought. Only the nearest neighbours are listed, so longer bonds may be left out.", "The remaining notes are on the crystal's structure and ground state.", "Without spin–orbit coupling, the gap in r²SCAN+rVV10 of a compound of Pb, Bi or Po can be far wider than the real one, as it is in PbTe and Bi₂Te₃.", "With spin–orbit coupling a gap in r²SCAN+rVV10 is usually too narrow, so it needn't be nearer the real one than the gap without."], "structure": {"cell": {"a": 7.117, "b": 4.118, "c": 10.389, "beta": 100.81}, "sites": [["Y", "2e", 0.235, 0.25, 0.4784], ["Bi", "2e", 0.3505, 0.25, 0.8555], ["Se", "2e", 0.5559, 0.25, 0.3531], ["Se", "2e", 0.748, 0.25, -0.0154], ["Se", "2e", 0.9761, 0.25, 0.6638]], "relaxed_in": "r²SCAN+rVV10", "starting_structure": "a calculated one from the Alexandria database"}, "values": {"host_band_gap_eV": 1.92, "stable_charges": [0], "transition_levels": []}, "ground_state": {"method": "r²SCAN+rVV10", "program": "our DFT code", "energy_above_hull_meV_per_atom": 36, "magnetic_order": "none"}, "notes_on_the_results": {"notes": ["VASP then ran HSE06 on two of the defect's structures and on the perfect cell, with the atoms held. Those are the states that were stable in r²SCAN or might become so, and the hybrid hasn't tested any other charge. The valence-band top is the perfect cell's highest level, moved by r²SCAN's step from its k-point to the true top, and the gap of 1.9 eV is HSE06's by our DFT code. These values leave out spin–orbit coupling, which narrows the ground state's gap by 0.78 eV.", "The defect is neutral at every Fermi level, with no level found in the gap. No positive state was found to be stable in the gap (though the crossing (+2/0) lies only 0.02 eV inside the valence band). No negative state was found to be stable in the gap.", "Counting from the valence-band top, the study from r²SCAN+rVV10's energies, in the same gap, has no level in the gap.", "At a charge of 0, it has 6 Se at 2.81 to 2.98 Å, where Bi had 6 Se at 2.82 to 3.15 Å."], "on_the_method": {"known_error": "This sort of defect wasn't checked systematically, but donors' levels deeper than 0.1 eV were 0.3 eV from measured ones on average, and anion vacancies' 0.5 eV."}}, "run_times": {"this_property": ["Our DFT code, r²SCAN single point, 2 runs (10 atoms): 10 s (36 k-points) and 18 s (144 k-points) on 4 vCPUs (AMD EPYC).", "Our DFT code, r²SCAN single point with band energies (10 atoms, 36 k-points, bands at 89 k-points): 8 s on 16 vCPUs (AMD EPYC).", "Our DFT code, r²SCAN single point with band energies, 2 runs (10 atoms, 36 k-points): 14 s (bands at 19 k-points) and 16 s (bands at 41 k-points) on 4 vCPUs (AMD EPYC).", "Our DFT code, HSE06 single point with band energies (10 atoms, 36 k-points, bands at 5 k-points): 2.4 min on 16 vCPUs (AMD EPYC).", "Our DFT code, r²SCAN single point with band energies (10 atoms, 72 k-points, bands at 4 k-points): 16 s on 4 vCPUs (AMD EPYC).", "Our DFT code, r²SCAN DFPT Γ-point phonons, permittivity and Born charges with their ground state (10 atoms, 48 k-points, further k-points of its own for the field's response): 1.7 min on 16 vCPUs (AMD EPYC).", "pydefect, finite-size charge corrections, 18 runs: 2 to 6 s each on 4 vCPUs, summing to 57 s.", "Its runs, timed or not, include those on the perfect crystal, and the semilocal search for the defect's structures."]}}